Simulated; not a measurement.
{"series": "Sb adatoms at steps of Ni", "what_changes": "the step", "about": "These values are gathered from the members' own records, and the series may have further members that aren't given here. A pair of members is compared in the methods that have both. The methods disagree on it if two put it in opposite orders, each by more than any stated margin, and it's otherwise too close to tell if one is within that margin. Signs are counted likewise. A percentage is null where the mean size is within the margin. Agreement between methods doesn't show that they're right.", "quantities": [{"quantity": "barrier for hopping along the step's foot, in eV", "methods_and_checks": ["Plane-wave PAW in the DFT code. Sites and paths were searched on a learned potential that was corrected to each member's first method, and were converged in every semilocal one, while any hybrid's values are single points. The steps lie only four to six rows apart, and wider terraces weren't tried. That, the slab's thinness and its k-mesh can each move a small value by a large part of itself. A barrier for hopping is the highest saddle on the lowest route that was found from the adatom's lowest site to a copy of it, less that site's energy. Against 5 measured barriers along steps, r²SCAN+rVV10's median error is 35% (0.27 eV), and against 10 measured Ehrlich–Schwoebel barriers it is 0.15 eV (120% of their mean size), with 0.68 eV the worst. PBEsol's are 39% and 136%, and RPBE's 30% and 98%. Always guessing the median measured value would err by 18% and 0.05 eV (44%), so both miss our marks. It was noticed afterwards that one measured descent probably counts from a trap at the step's brink. Counted so, r²SCAN+rVV10's median error falls to 0.10 eV (85%), which still misses. Real steps have kinks, at which descent can be easier."], "members": [{"member": "a B step (with a triangular microfacet) of Ni(111)", "RPBE": 0.427, "r²SCAN+rVV10": 0.478}, {"member": "a close-packed step of Ni(100)", "RPBE": 0.36, "r²SCAN+rVV10": 0.475}, {"member": "an A step (with a square microfacet) of Ni(111)", "RPBE": 0.361, "r²SCAN+rVV10": 0.377}], "agreement": {"margin": 0.02, "r²SCAN+rVV10 against RPBE": {"on_each_member's_sign": {"agree": 3, "disagree": 0}, "on_each_pair's_order": {"agree": 1, "disagree": 0, "too_close_to_tell": 2}, "mean_difference": 0.0607, "mean_absolute_difference_as_percent_of_the_mean_size": 15.9, "mean_absolute_difference_in_changes_between_members_as_percent_of_their_mean_size": 147.8}}}, {"quantity": "Ehrlich–Schwoebel barrier, by a hop, in eV", "methods_and_checks": ["Plane-wave PAW in the DFT code. Sites and paths were searched on a learned potential that was corrected to each member's first method, and were converged in every semilocal one, while any hybrid's values are single points. The steps lie only four to six rows apart, and wider terraces weren't tried. That, the slab's thinness and its k-mesh can each move a small value by a large part of itself. An Ehrlich–Schwoebel barrier is the descent's saddle less that of the terrace's hop. Against 5 measured barriers along steps, r²SCAN+rVV10's median error is 35% (0.27 eV), and against 10 measured Ehrlich–Schwoebel barriers it is 0.15 eV (120% of their mean size), with 0.68 eV the worst. PBEsol's are 39% and 136%, and RPBE's 30% and 98%. Always guessing the median measured value would err by 18% and 0.05 eV (44%), so both miss our marks. It was noticed afterwards that one measured descent probably counts from a trap at the step's brink. Counted so, r²SCAN+rVV10's median error falls to 0.10 eV (85%), which still misses. Real steps have kinks, at which descent can be easier."], "members": [{"member": "a B step (with a triangular microfacet) of Ni(111)", "RPBE": 0.571}, {"member": "a close-packed step of Ni(100)", "RPBE": 0.38, "r²SCAN+rVV10": 0.634}, {"member": "an A step (with a square microfacet) of Ni(111)", "RPBE": 0.499}]}, {"quantity": "Ehrlich–Schwoebel barrier, by exchange, in eV", "methods_and_checks": ["Plane-wave PAW in the DFT code. Sites and paths were searched on a learned potential that was corrected to each member's first method, and were converged in every semilocal one, while any hybrid's values are single points. The steps lie only four to six rows apart, and wider terraces weren't tried. That, the slab's thinness and its k-mesh can each move a small value by a large part of itself. An Ehrlich–Schwoebel barrier is the descent's saddle less that of the terrace's hop. Against 5 measured barriers along steps, r²SCAN+rVV10's median error is 35% (0.27 eV), and against 10 measured Ehrlich–Schwoebel barriers it is 0.15 eV (120% of their mean size), with 0.68 eV the worst. PBEsol's are 39% and 136%, and RPBE's 30% and 98%. Always guessing the median measured value would err by 18% and 0.05 eV (44%), so both miss our marks. It was noticed afterwards that one measured descent probably counts from a trap at the step's brink. Counted so, r²SCAN+rVV10's median error falls to 0.10 eV (85%), which still misses. Real steps have kinks, at which descent can be easier."], "members": [{"member": "a B step (with a triangular microfacet) of Ni(111)", "RPBE": 0.108}, {"member": "a close-packed step of Ni(100)", "RPBE": 0.205, "r²SCAN+rVV10": 0.319}, {"member": "an A step (with a square microfacet) of Ni(111)", "RPBE": 0.284}]}, {"quantity": "energy at the step's foot, from the terrace, in eV", "methods_and_checks": ["Plane-wave PAW in the DFT code. Sites and paths were searched on a learned potential that was corrected to each member's first method, and were converged in every semilocal one, while any hybrid's values are single points. The steps lie only four to six rows apart, and wider terraces weren't tried. That, the slab's thinness and its k-mesh can each move a small value by a large part of itself. It is negative where the step's foot binds the adatom more strongly than the terrace does. It wasn't checked against measurements."], "members": [{"member": "a B step (with a triangular microfacet) of Ni(111)", "RPBE": -0.664}, {"member": "a close-packed step of Ni(100)", "RPBE": -0.203, "r²SCAN+rVV10": -0.245}, {"member": "an A step (with a square microfacet) of Ni(111)", "RPBE": -0.778}]}, {"quantity": "adsorption energy at the step's foot, in eV", "methods_and_checks": ["Plane-wave PAW in the DFT code. Sites and paths were searched on a learned potential that was corrected to each member's first method, and were converged in every semilocal one, while any hybrid's values are single points. The steps lie only four to six rows apart, and wider terraces weren't tried. That, the slab's thinness and its k-mesh can each move a small value by a large part of itself. An adsorption energy is from the clean slab and the free atom, and is negative where the atom binds. Against 26 measured adsorption energies of metal atoms, nearly all on metals, r²SCAN+rVV10's median error is 26% (0.53 eV; always guessing the measured median gives 15%), and it binds too strongly in 21. That misses our mark of 10%."], "members": [{"member": "a B step (with a triangular microfacet) of Ni(111)", "RPBE": -4.055, "r²SCAN+rVV10": -4.854}, {"member": "a close-packed step of Ni(100)", "RPBE": -4.194, "r²SCAN+rVV10": -5.041}, {"member": "an A step (with a square microfacet) of Ni(111)", "RPBE": -4.228, "r²SCAN+rVV10": -4.961}], "agreement": {"margin": 0.02, "r²SCAN+rVV10 against RPBE": {"on_each_member's_sign": {"agree": 3, "disagree": 0}, "on_each_pair's_order": {"agree": 2, "disagree": 1}, "mean_difference": -0.793, "mean_absolute_difference_as_percent_of_the_mean_size": 19.1, "mean_absolute_difference_in_changes_between_members_as_percent_of_their_mean_size": 65.9}}}]}